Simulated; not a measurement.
{"formula": "SbF3", "space_group": "Imm2", "property": "Bader charges", "method": {"name": "r²SCAN+rVV10, with Bader's analysis of the density", "program": "our DFT code", "known_error": "In our tests on over 100 crystals, our DFT code's and VASP's mean charges of an element differed by 0.01 e in the median, and by about 0.3 e at most, in perchlorates, where our DFT code's match a calculation with all the electrons."}, "notes": ["A Bader charge is not an oxidation state: in a salt it's usually smaller, and in an alloy it also counts how the atoms share the space.", "Our own script averages the atoms' charges, and gives any maximum of the density on a bond between two like atoms of a non-metal or metalloid to those atoms.", "The values leave out spin–orbit coupling.", "The remaining notes are on the crystal's structure and ground state.", "The gap of a halide in r²SCAN+rVV10 is typically 25 to 35% too narrow, by our tests."], "values": {"mean_charges_e": {"Sb": 2.26, "F": -0.75}, "mean_basin_volumes_Å3": {"Sb": 18.8, "F": 14.2}}, "structure": {"cell": {"a": 3.994, "b": 6.604, "c": 4.648}, "sites": [["Sb", "2a", 0, 0, 0], ["F", "2b", 0, 0.5, 0.3381], ["F", "4d", 0, 0.219, 0.7204]], "relaxed_in": "r²SCAN+rVV10", "starting_structure": "a calculated one from the Alexandria database"}, "ground_state": {"method": "r²SCAN+rVV10", "program": "our DFT code", "energy_above_hull_meV_per_atom": 7, "magnetic_order": "none"}, "notes_on_the_results": {"notes": ["The remaining notes are on the crystal's structure and ground state.", "The crystal lies 7 meV per atom above another structure of this formula, a measured one (COD 1527327) in space group Ama2."]}, "run_times": {"this_property": ["Our DFT code, r²SCAN+rVV10 single point with Bader charges (4 atoms, 600 k-points): 14 s on 4 vCPUs (Intel Xeon)."]}}